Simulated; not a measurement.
{"formula": "Cu2HgI2Cl2", "space_group": "P2", "property": "spin–orbit splittings at the band edges", "method": {"name": "r²SCAN with spin–orbit coupling", "program": "dft", "known_error": "In our tests on 11 semiconductors with no atom heavier than tellurium, r²SCAN's split-off energies were typically 5% under the measured ones (in Carrier and Wei, arXiv:cond-mat/0403409), while its gaps are usually too narrow, and its spin splittings have had only one test against measurement (Sakano et al., arXiv:1205.3005)."}, "notes": ["The bands, and so the gap, were made self-consistent with spin–orbit coupling, with no atom moved.", "Coordinates of k are in the reciprocal axes of the conventional cell.", "The remaining notes are on the crystal's structure and ground state.", "r²SCAN binds monovalent Cu in halides too weakly against divalent Cu and the metal, by 0.3 to 0.5 eV for each Cu atom in our tests against measurement. So it makes the real CuCl, CuBr and CuI unstable, and halides with less Cu too stable.", "r²SCAN+rVV10 puts Cu's and Ag's filled d levels too high, so such a compound's gap is typically 1 to 2 eV too narrow, and can close."], "caution": "Some of these results are doubtful; see the notes after them.", "structure": {"cell": {"a": 5.84, "b": 5.281, "c": 6.29, "beta": 95.84}, "sites": [["Cu", "1a", 0, 0, 0], ["Cu", "1c", 0.5, 0.6031, 0], ["Hg", "1b", 0, 0.4696, 0.5], ["I", "2e", 0.2959, 0.2788, 0.2328], ["Cl", "2e", 0.2284, 0.8084, 0.7733]], "relaxed_in": "r²SCAN+rVV10", "starting_structure": "a calculated one from the Open Quantum Materials Database"}, "values": {"r²SCAN_gap_without_the_coupling_eV": 0.52, "r²SCAN_gap_with_the_coupling_eV": 0.49, "valence_top_at": "near k = (0.06, 0, 0)", "conduction_bottom_at": "near k = (0.01, 0, 0.01)", "valence_split_off_energy_eV": 0.12, "valence_spin_splitting_meV": 56, "valence_spin_splitting_coefficient_α_eV_Å": 0.51, "conduction_spin_splitting_meV": 12, "conduction_spin_splitting_coefficient_α_eV_Å": 0.41}, "ground_state": {"method": "r²SCAN+rVV10", "program": "dft", "energy_above_hull_meV_per_atom": 41, "magnetic_order": "none"}, "notes_on_the_results": {"notes": ["r²SCAN's gap with the coupling, 0.49 eV, is well under HSE06's with spin–orbit coupling, 1.40, which can make the spin splittings many times too large.", "Without the coupling, the valence edge at Γ has three levels within 224 meV. With it, the second pair of levels there lies 84 meV lower than the first, and the third 270 meV lower. That fits one threefold level which the crystal field has split, with a split-off energy of 125 meV, though the levels' orbitals weren't examined.", "Without the coupling, the conduction edge isn't a threefold level that lies clear of the other bands, so it gets no split-off energy.", "Spins at the valence edge: the band's two branches lie 56 meV apart. The edge lies 0.068 Å⁻¹ from Γ, where time reversal makes them meet, and 15 meV higher than the band there. Near Γ they part by 2αk, with a linear coefficient α of 0.51 eV Å roughly along [3 0 1] and 0.07 across it. The spins keep mostly to one axis, roughly along [3 0 −2]. Their component along it makes up 99% of their squared length, with each direction of k weighted by its splitting squared. Rashba's pattern makes up 35% of the spins' squared length, with the same weights.", "Spins at the conduction edge: the band's two branches lie 12 meV apart. The edge lies 0.016 Å⁻¹ from Γ, where time reversal makes them meet, and 3.7 meV lower than the band there. Near Γ they part by 2αk, with a linear coefficient α of 0.41 eV Å roughly along [1 0 0], 0.32 roughly along [0 0 1], and next to nothing at right angles to both. The spins circle round the point at right angles to k, in Rashba's pattern. Their component along any one axis makes up at most 63% of their squared length, with each direction of k weighted by its splitting squared. Rashba's pattern makes up 97% of the spins' squared length, with the same weights."]}, "run_times": {"this_property": ["r²SCAN single point, 2 runs (7 atoms): 9 s (48 k-points) and 23 s (200 k-points) on 4 vCPUs (Intel Xeon).", "r²SCAN single point with band energies (7 atoms, 120 k-points, bands at 204 k-points): 30 s on 16 vCPUs (Intel Xeon).", "r²SCAN single point with band energies (7 atoms, 120 k-points, bands at 5 k-points): 13 s on 4 vCPUs (Intel Xeon).", "r²SCAN+SOC single point with band energies (7 atoms, 80 k-points, with a search for the band edges over many further k-points): 65 s on 16 vCPUs (Intel Xeon).", "Together these used 28 vCPU-minutes."]}}